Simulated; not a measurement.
{"material": "amorphous Hf₉₅Nb₅ oxide", "nominal_atomic_percent": {"Hf": 31.4, "Nb": 1.65, "O": 66.94}, "how_its_cells_were_made": "The learned potential PET-MAD-S 1.6 cooled 6 melts of about 100 atoms (starting temperature 4200 to 4500 K) at 92 to 99 K/ps, with its pressure corrected to DFT's, to 45% of their starting temperature, and then to 300 K in a few ps. VASP, in r²SCAN+rVV10 without spin, then relaxed each glass's atoms and volume at 0 K. Springs kept the hot anions from pairing. So fast a quench leaves more disorder than a real glass has, and the composition may really crystallise or unmix.", "cells": 6, "density": {"method": "The volume that VASP's r²SCAN+rVV10 gave after the learned potential's quench.", "known_error": "It was 4% from the measured density (root mean square) in 45 oxide glasses and dense films.", "g_per_cm3": 9.38}, "thermal_conductivity": {"method": "Calculated by the harmonic theory of Allen and Feldman, in r²SCAN+rVV10 without spin, by our plane-wave PAW DFT code. That relaxed each cell's atoms again at its volume, to 0.003 eV/Å, and found its force constants by perturbation theory, at 500 eV and Γ. They were interpolated to 4×4×4 wavevectors, with the long-ranged forces of the Born charges. A mode's diffusivity sums its couplings to the others by the heat flux, and we gave that sum's delta function a Gaussian's standard deviation of 1.1 to 1.2 meV, which is four spacings of the lower half of the modes. The modes have Bose–Einstein statistics, and the structure is frozen at every temperature. Anharmonicity, the long free paths of sound waves, any electrons' heat and a film's interfaces are left out.", "known_error": "It usually reads low, and it failed its check on films. For about 55 bulk oxide glasses at room temperature, it gave a median 0.8 of the measured value, and 0.65 to 1.1 for eight in ten. About a quarter of those were measured as diffusivities, which we multiplied by our own heat capacities. For 19 oxide and nitride films the median was 0.8 too, but that range was 0.5 to 1.6, and it predicted the changes between one laboratory's films no better than assuming none. In–Zn and In–Ga–Zn oxides read 0.45 to 0.75, and no oxide of Hf or Zr could be checked. Other temperatures are nearly unchecked, and the cold values can be much lower still, as Si₃N₄'s was at 100 K.", "numerical_tests": "In tests on three to fourteen oxide cells each, other k-points, a higher cutoff or HSE06 moved the value at 300 K by under 2%. Twice the atoms moved Al₂O₃'s by 2%, and SiO₂'s by −1 ± 8%. VASP's force constants, with our own sum, agreed within 3% in two cells.", "at_300_k_w_per_m_k": 0.887, "its_standard_error_over_the_cells": 0.02, "by_cell_at_300_k_w_per_m_k": {"1": 0.942, "2": 0.825, "3": 0.888, "4": 0.872, "5": 0.906, "6": 0.888}, "thermal_diffusivity_at_300_k_mm2_per_s": 0.343, "by_temperature_w_per_m_k": {"100 K": 0.425, "150 K": 0.593, "200 K": 0.722, "250 K": 0.818, "300 K": 0.887, "400 K": 0.974, "500 K": 1.02, "600 K": 1.05}}, "minimum_thermal_conductivity": {"method": "Cahill and Pohl's formula, for comparison, with the speeds of sound from Voigt's averages of VASP's r²SCAN+rVV10 elastic constants. For those a learned potential proposed how the ions follow a strain.", "known_error": "For about 75 oxides and nitrides, the value at 300 K was a median 1.0 times the measured one, and 0.7 to 1.6 for eight in ten. Such cells' Young's moduli average about a fifth under the measured ones, so the speeds are probably a tenth low.", "longitudinal_and_transverse_speeds_km_per_s": [5.01, 2.56], "at_300_k_w_per_m_k": 0.95, "at_high_temperature_w_per_m_k": 1.1}, "thermodynamics": {"method": "Our harmonic sums over the same r²SCAN+rVV10 modes of our DFT code, at constant volume.", "known_error": "They weren't checked against measurements. They leave out anharmonicity, expansion, the glass transition and the configurational entropy.", "heat_capacity_j_per_g_k": {"100 K": 0.116, "150 K": 0.172, "200 K": 0.217, "250 K": 0.251, "300 K": 0.276, "400 K": 0.308, "500 K": 0.326, "600 K": 0.337}, "vibrational_entropy_at_300_k_j_per_k_and_mole_of_atoms": 20.0, "zero_point_energy_mev_per_atom": 68.1}, "vibrations": {"method": "Our sums over the same harmonic r²SCAN+rVV10 modes and Allen–Feldman diffusivities of our DFT code, with the cells pooled. A participation ratio is 1 where all atoms share a mode's energy equally.", "known_error": "They weren't checked against measurements. In four cells of various glasses, VASP's wavenumbers agreed within about 5 cm⁻¹ (root mean square). So small a cell describes the lowest band poorly, and overstates a localised mode's participation ratio.", "columns": ["per cent of the modes", "their mean diffusivity in mm²/s", "per cent of the conductivity at 300 K", "their mean participation ratio at Γ", "per cent of the infrared intensity at Γ, by the Born charges of every cell"], "by_wavenumber_per_cm": {"0 to 50": [1.5, 0.85, 5.0, 0.18, 0.2], "50 to 100": [8.1, 0.466, 14.5, 0.24, 0.8], "100 to 150": [10.3, 0.395, 15.3, 0.26, 1.5], "150 to 200": [9.2, 0.346, 11.6, 0.32, 3.6], "200 to 250": [8.2, 0.256, 7.4, 0.35, 6.9], "250 to 300": [6.7, 0.262, 5.9, 0.34, 12.5], "300 to 350": [6.5, 0.31, 6.3, 0.34, 15.7], "350 to 400": [6.7, 0.329, 6.6, 0.35, 13.3], "400 to 450": [6.8, 0.341, 6.5, 0.34, 12.9], "450 to 500": [6.8, 0.33, 5.8, 0.34, 9.6], "500 to 550": [6.8, 0.297, 4.7, 0.31, 7.3], "550 to 600": [5.9, 0.298, 3.7, 0.29, 5.3], "600 to 650": [4.5, 0.299, 2.6, 0.28, 3.9], "650 to 700": [3.2, 0.306, 1.7, 0.28, 2.2], "700 to 750": [3.7, 0.281, 1.6, 0.26, 1.4], "750 to 800": [3.1, 0.172, 0.7, 0.18, 1.6], "800 to 850": [1.6, 0.106, 0.2, 0.08, 1.1], "850 to 900": [0.3, 0.073, 0.0, 0.04, 0.4], "900 to 950": [0.1, 0.015, 0.0, 0.03, 0.1]}}, "dielectric_response": {"method": "Perturbation theory in r²SCAN+rVV10 by our DFT code, on a shifted 2×2×2 mesh, with the ions' part from the harmonic modes at Γ. One soft mode can dominate that part in a cell, so these are medians over every cell.", "known_error": "These weren't themselves checked against measurements. In 356 oxide cells both constants were a median 2% above those of a method in VASP, whose static constant erred by about 25% against measured oxides. That one was 1.6 to 1.8 times too high for five of nine films with much La or Zr, and only 0.4 to 0.6 of the four highest measured constants, those of Nb₂O₅, SrTa₂O₆, LaLuO₃ and a bismuth borate.", "electronic_dielectric_constant": 4.55, "static_dielectric_constant": 20.3, "mean_born_charges_e": {"Hf": 5.08, "Nb": 5.62, "O": -2.52}}, "run_times": ["r²SCAN+rVV10 relaxation, perturbation theory with a field and Allen–Feldman sums in our DFT code, 6 runs (99 to 100 atoms): 767 to 829 s each on 16 vCPUs (AMD EPYC)."]}